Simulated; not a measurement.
{"formula": "Hf2Co2Ir", "space_group": "P4/mbm", "property": "Bader charges", "method": {"name": "r²SCAN, with Bader's analysis of the density", "program": "our DFT code", "known_error": "In our tests on over 100 crystals, our DFT code's and VASP's mean charges of an element differed by 0.01 e in the median, and by about 0.3 e at most, in perchlorates, where our DFT code's match a calculation with all the electrons."}, "notes": ["A Bader charge is not an oxidation state: in a salt it's usually smaller, and in an alloy it also counts how the atoms share the space.", "Our own script averages the atoms' charges, and gives any maximum of the density on a bond between two like atoms of a non-metal or metalloid to those atoms.", "Electrons between the atoms, as in an electride, count as an atom's unless the density has a maximum there.", "The values leave out spin–orbit coupling.", "The remaining notes are on the crystal's structure and ground state.", "r²SCAN puts the magnetic metals Cr, Fe and Co too low in energy beside many of their compounds, so one that has been made can seem unstable, most of all where that element is among its competing phases.", "r²SCAN can give a metal moments that are too large, or that the real one lacks, and can choose the wrong order."], "caution": "The crystal's structure or ground state is in some doubt; see the notes after the results.", "structure": {"cell": {"a": 6.84, "c": 3.232}, "sites": [["Hf", "4g", 0.1862, 0.6862, 0], ["Co", "4h", 0.3839, 0.8839, 0.5], ["Ir", "2b", 0, 0, 0.5]], "relaxed_in": "r²SCAN", "starting_structure": "a calculated one from the Alexandria database"}, "values": {"mean_charges_e": {"Hf": 1.63, "Co": -0.88, "Ir": -1.48}, "mean_basin_volumes_Å3": {"Hf": 12.6, "Co": 14.1, "Ir": 22.3}}, "ground_state": {"method": "r²SCAN", "program": "our DFT code", "energy_above_hull_meV_per_atom": 173, "magnetic_order": "antiferromagnetic", "kind_of_order_is_decided_in_this_method": false}, "notes_on_the_results": {"notes": ["The remaining notes are on the crystal's structure and ground state.", "The magnetic order is undecided, since the lowest states are too close to rank with confidence."]}, "run_times": {"this_property": ["Our DFT code, r²SCAN single point with Bader charges (10 atoms, 550 k-points, spin-polarised): 97 s on 16 vCPUs (Intel Xeon)."]}}